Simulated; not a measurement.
{"formula": "Ti4InSn", "space_group": "C2/m", "property": "orbital make-up of the electronic states", "method": {"name": "r²SCAN, with Löwdin's projections of the states", "program": "our DFT code", "known_error": "In our tests on 61 crystals, our DFT code and VASP agreed within 0.05 eV on a centre and 1 point on a share nine times in ten, but another choice of orbitals often changes a share by 10 to 60% of itself, and typically moves a centre by 0.1 eV, or by 0.3 for an early metal's d and 0.7 for a metal's p."}, "notes": ["Our DFT code projects the states on free atoms' orbitals, made orthogonal by Löwdin's method, and our own script averages over energy, so counts and shares are approximate.", "A shell's centre is the mean energy of the middle 80% of its filled states, over all its element's atoms, and its marks are the means around their 10% and 90% points. Its count includes its share of the bonds, so a formally empty shell has one too.", "Energies are from the Fermi level, and states are counted down to −17 eV. A shell may have gaps between its marks, so its centre is a mean and needn't be a level. Weight in a distant band can pull a mark far out, and the centre too.", "Densities of states are of both spins, and are converged to about 5%, except beside narrow peaks and in dips. Those at the Fermi level are averaged over about 0.1 eV, so beside a steep edge they take in its tail.", "The rest of the states lies in shells that aren't named, such as most elements' outer s, or in no orbital, as between the atoms. Most metals' empty p shells aren't projected on, so their neighbours' counts and shares take in part of that weight.", "These states are calculated without spin–orbit coupling, which would split In 5p and Sn 5p."], "values": {"filled_shells": {"Ti 3d": {"electrons_per_atom": 2.9, "centre_eV": -1.18, "lower_mark_eV": -3.4, "upper_mark_eV": -0.3}, "In 5s": {"electrons_per_atom": 1.2, "centre_eV": -6.18, "lower_mark_eV": -7.8, "upper_mark_eV": -3.0}, "In 5p": {"electrons_per_atom": 2.6, "centre_eV": -2.62, "lower_mark_eV": -5.9, "upper_mark_eV": -0.7}, "Sn 5s": {"electrons_per_atom": 1.4, "centre_eV": -8.11, "lower_mark_eV": -9.7, "upper_mark_eV": -4.3}, "Sn 5p": {"electrons_per_atom": 3.1, "centre_eV": -3.19, "lower_mark_eV": -5.9, "upper_mark_eV": -1.1}}, "states_at_the_fermi_level_per_eV_per_atom": 0.64, "mean_states_per_eV_per_atom_in_ranges_from_the_fermi_level": {"−1.5 to 0 eV": 1.14, "−0.3 to 0 eV": 0.61, "0 to 0.3 eV": 0.69, "0 to 1.5 eV": 1.07}, "shares_at_the_fermi_level_percent": {"Ti 3d": 89, "In 5p": 4, "Sn 5p": 3, "the rest": 4}, "states_at_the_fermi_level_per_eV_per_atom_of_its_element": {"Ti 3d": 0.86, "In 5s": 0.008, "In 5p": 0.15, "Sn 5s": 0.01, "Sn 5p": 0.12}}, "structure": {"cell": {"a": 10.105, "b": 3.151, "c": 7.407, "beta": 111.51}, "sites": [["Ti", "4i", 0.3279, 0, 0.6634], ["Ti", "4i", 0.3286, 0, 0.1649], ["In", "2a", 0, 0, 0], ["Sn", "2c", 0, 0, 0.5]], "relaxed_in": "r²SCAN", "starting_structure": "a calculated one from the Alexandria database"}, "ground_state": {"method": "r²SCAN", "program": "our DFT code", "energy_above_hull_meV_per_atom": 41, "magnetic_order": "none"}, "notes_on_the_results": {"notes": ["Within 1.5 eV of the Fermi level the density of states, per eV and atom and averaged over about 0.1 eV, is highest (1.87) at −0.90 eV. It stays above half of that from −1.18 to −0.33 eV. Within 1.5 eV of the Fermi level it is lowest (0.60) at −0.15 eV."]}, "run_times": {"this_property": ["Our DFT code, r²SCAN single point with density of states (6 atoms, 720 k-points, 4,840-point k-mesh for the density of states): 38 s on 16 vCPUs (AMD EPYC)."]}}